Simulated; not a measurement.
{"formula": "SrIn2As2", "space_group": "P6_3/mmc", "property": "relaxed structure and ground state", "method": {"name": "PBE+D3", "program": "dft", "in_general": "The crystal is relaxed with density functional theory in a plane-wave PAW code, using PBE+D3, with spin. That is PBE, a GGA functional, with the D3(BJ) correction for dispersion forces. DFT starts from a learned potential's guess (PET-MAD or PET-OMat) where that lies near the starting structure, and from the starting structure too where the guess goes far. A few collinear magnetic orders are tried wherever a moment survives, and the relaxation keeps the starting symmetry unless such an order lowers it. All this is at 0 K, for perfectly ordered crystals, without zero-point energy, spin–orbit coupling or a Hubbard U."}, "values": {"volume_Å3_per_atom": 28.16, "density_g_per_cm3": 5.51, "formation_energy_eV_per_atom": -0.605, "band_gap_eV": 0.0, "magnetic_order": "none"}, "structure": {"cell": {"a": 4.241, "c": 18.072}, "sites": [["Sr", "2a", 0, 0, 0], ["In", "4f", "1/3", "2/3", 0.1729], ["As", "4f", "1/3", "2/3", 0.6076]], "relaxed_in": "PBE+D3", "starting_structure": "a calculated one from the Materials Project", "before_relaxation": {"space_group": "P6_3/mmc", "cell": {"a": 4.259, "c": 18.205}, "sites": [["Sr", "2a", 0, 0, 0], ["In", "4f", "1/3", "2/3", 0.1731], ["As", "4f", "1/3", "2/3", 0.6088]]}}, "notes_on_the_results": {"notes": ["Relaxed SrIn₂As₂: space group P6_3/mmc, 10 atoms in the primitive cell, 28.16 Å³ per atom, 5.51 g/cm³", "Neighbours: Sr has 6 As at 3.13 Å [SrAs₆ octahedron, angles 85 to 95°]. In has 3 As at 2.72 Å and 1 In at 2.79 Å [InAs₃, with angles of 103°]. As has 3 In at 2.72 Å and 3 Sr at 3.13 Å. The shortest Sr–In distance is 3.97 Å.", "Formation energy: −0.605 eV per atom, from fcc Sr (space group Fm-3m), fcc In (space group Fm-3m, not its usual form) and grey As (space group R-3m).", "Magnetism: no moments survive from a start with parallel spins.", "Band gap (PBE+D3): none, or under 0.05 eV, as the valence and conduction bands touch or nearly do. They are at most 0.01 eV apart, and the search goes no further. The density of states at the Fermi level, averaged over about 0.1 eV, is under 0.02 per eV per atom."]}, "run_times": {"this_calculation": ["PBE+D3 single point, 4 runs (10 atoms): from 4 s (72 k-points, light settings) to 13 s (54 k-points, spin-polarised) on 4 vCPUs (AMD EPYC), summing to 31 s.", "PBE+D3 relaxation (10 atoms, 98 k-points, 6 steps): 16 s on 4 vCPUs (AMD EPYC).", "PBE+D3 single point with band energies, 4 runs (10 atoms, 128 k-points): from 8 s (bands at 14 k-points) to 13 s (bands at 67 k-points) on 4 vCPUs (AMD EPYC), summing to 40 s.", "PBE+D3 single point with band energies (10 atoms, 128 k-points, bands at 247 k-points): 19 s on 16 vCPUs (Intel Xeon).", "s-dftd3, D3 dispersion energies at several volumes (10 atoms): 1 s on 4 vCPUs (AMD EPYC).", "Together these used 11 vCPU-minutes."]}}